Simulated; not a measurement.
{"formula": "La4Pt3Au", "space_group": "Pmm2", "property": "optical response and colour of a metal", "method": {"name": "r²SCAN", "program": "dft", "known_error": "In our tests on 21 metals, its reflectance near 633 nm missed the measured one by 4 percentage points in the median, but by 19 to 28 in copper, TiN and AuAl₂, and in an earlier test by 38 in VN."}, "notes": ["The spectrum is that of independent particles, without local fields or spin–orbit coupling. The free electrons' damping isn't calculated, but taken as 0.1 eV. The transitions between bands are smeared by 0.1 eV, and their lifetimes, which would smooth peaks and dips, are left out.", "A reflectance is a flat surface's at normal incidence, and the colour is that of its mirror reflection in daylight. They and ε are means over polarisations. The film is free-standing and has that mean ε, and the sunlight is AM1.5G. The sphere is far smaller than the wavelength, and a value for a range is a mean over photon energy. The dip is the lowest clear local minimum from 390 to 750 nm, and its place is only rough.", "r²SCAN misplaces the f levels of La, so the transitions from or to them are unreliable.", "The lowest plasmon is taken as the first energy at which ε₁ rises through zero with an ε₂ under 2, or under 5 if that zero is sharp. The strongest peak of energy loss can lie far higher. Over 8 eV ε₁ often grazes zero, so the plasmon can be many eV wide, and another zero could have counted. Its energy hasn't been tested against measurement."], "values": {"unscreened_plasma_energy_of_free_electrons_eV": 4.7, "least_unscreened_plasma_energy_over_polarisations_eV": 3.76, "polarisation_of_plasmon_and_onset": "along b", "lowest_plasmon_eV": 11.76, "interband_onset_eV": null, "reflectance_percent": {"450 nm": 43, "550 nm": 37, "633 nm": 43, "650 nm": 45}, "permittivity_at_633_nm": {"ε1": -0.28, "ε2": 10}, "dip_in_reflectance": {"wavelength_nm": 540, "reflectance_percent": 37}, "interband_ε2": {"0.5 eV": 48, "0.75 eV": 24, "1 eV": 18, "1.25 eV": 14, "1.5 eV": 12, "2 eV": 9.5, "3 eV": 12, "5 eV": 8.2}, "plasmonic_quality_−ε1/ε2_at_633_nm": 0.03, "colour_CIELAB": {"L*": 68, "a*": 5, "b*": -4, "C*": 7}, "sunlight_absorbed_by_an_opaque_piece_percent": 45, "daylight_through_a_10_nm_film_percent": 40, "width_of_hyperbolic_range_eV": 0.0, "absorption_of_a_small_sphere_in_water_um2_per_um3": {"400 to 700 nm": 18, "700 to 1350 nm": 9.1}, "mean_interband_ε2_from_800_to_2500_nm": 20}, "structure": {"cell": {"a": 4.001, "b": 4.636, "c": 11.161}, "sites": [["La", "1a", 0, 0, 0], ["La", "1b", 0, 0.5, 0.2784], ["La", "1c", 0.5, 0, 0.5002], ["La", "1d", 0.5, 0.5, 0.7625], ["Pt", "1a", 0, 0, 0.7288], ["Pt", "1b", 0, 0.5, 0.5441], ["Pt", "1c", 0.5, 0, 0.2264], ["Au", "1d", 0.5, 0.5, 0.0483]], "relaxed_in": "r²SCAN", "starting_structure": "a calculated one from the Alexandria database"}, "ground_state": {"method": "r²SCAN", "program": "dft", "energy_above_hull_meV_per_atom": 5, "magnetic_order": "none"}, "notes_on_the_results": {"notes": ["The free electrons' plasma energy is 4.70 eV (4.6 along a, 5.6 along b and 3.8 along c). The plasmon is given for light polarised along b, where the crystal conducts best. That polarisation's ε₁ first rises through zero at 1.91 eV, but with an ε₂ of 7.7 that is too damped to count as a plasmon. The lowest zero that is sharp, or has little loss, is the plasmon at 11.76 eV.", "Up to 8 eV, the mean ε₂ of the transitions between bands has a local peak of 13 at 3.2 eV. For light polarised along b, the ε₂ of the transitions between bands is already over 1 at 0.3 eV, the lowest energy that is looked at, so no onset is given. A clear window, in which it stays under 1 just above the plasmon, is looked for only where the plasmon lies under 5 eV.", "At 633 nm, by axis, ε is −2.7 + 10i along a, 0.82 + 7.7i along b and 1.0 + 12i along c. Depending on the polarisation, it reflects 49% along a, 36% along b and 44% along c, a contrast of 13 points.", "Between 0.5 and 5 eV, a small sphere of it in water absorbs with its most prominent peak at 2.00 eV, where its cross-section for each volume is 19 μm² per μm³ and ε is −2.3 + 9.7i for the polarisation that absorbs most. By 5 eV that cross-section has risen further, to 59. The sphere's plasmon needs ε₁ near −3.5 and a small ε₂.", "From 3.31 eV to 5.18 eV, ε₁ is negative for one polarisation and positive for another, and that is the widest of several such stretches. But to count as hyperbolic it has to be larger in size than ε₂ in both, and no such range is 0.05 eV wide. Within that stretch it comes nearest at 4.70 eV, where ε is 1.2 + 8.8i along a, −0.72 + 8.3i along b and −1.2 + 8.7i along c."]}, "run_times": {"this_property": ["r²SCAN single point with independent-particle optics (8 atoms, 288 k-points, 144-point k-mesh for the optics, 183 bands, k·p interpolation between the k-points): 3.2 min on 4 vCPUs (AMD EPYC)."]}}